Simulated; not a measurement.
{"formula": "Cs3V2Br9", "space_group": "P6_3/mmc", "property": "magnetic ground state among collinear orders", "method": {"name": "r²SCAN+U+rVV10 (U = 1 eV on V)", "program": "dft", "known_error": "On oxides and halides with a U in our tests, it told rightly whether a magnet has a net moment or is an antiferromagnet in 158 of 184, missed measured ordered moments by 0.3 μB on average, and gave an order to 10 of 11 that really have none. Its competing phases and elements may have used any of our builds. Put on one zero, their energies agreed within 0.13 meV per atom in nine of ten, but about one magnetic run in fifty ended in another state."}, "notes": ["The moments are spins alone, and a site's is that within a sphere whose radius is about 0.4 of its atom's shortest bond.", "In our tests on five chlorides and bromides, the gap in r²SCAN with a U was up to 1.5 eV too narrow."], "caution": "Some of these results are doubtful; see the notes after them.", "structure": {"cell": {"a": 7.525, "c": 18.605}, "sites": [["Cs", "2b", 0, 0, 0.25], ["Cs", "4f", "1/3", "2/3", 0.0784], ["V", "4f", "1/3", "2/3", 0.6571], ["Br", "6h", 0.511, 0.022, 0.25], ["Br", "12k", 0.1718, 0.3436, 0.5882]], "relaxed_in": "r²SCAN+U+rVV10 (U = 1 eV on V)", "starting_structure": "a guess, made by putting other elements into another crystal's structure, and relaxing or resizing it with learned potentials"}, "values": {"magnetic_order": "ferromagnetic", "kind_of_order_is_decided_in_this_method": false, "net_moment_μB_per_formula_unit": 4.0, "magnetisation_T": 0.1, "site_moments_μB": {"V": 1.82}, "list_of_orders": [{"order": "spins opposed in none of the V–V pairs at 3.46 Å and 1/3 at 7.28 Å", "energy_meV_per_magnetic_atom": -0.1}, {"order": "parallel spins", "energy_meV_per_magnetic_atom": 0}, {"order": "spins opposed in none of the V–V pairs at 3.46 Å and 2/3 at 7.28 Å", "energy_meV_per_magnetic_atom": 0.0}, {"order": "spins opposed in all of the V–V pairs at 3.46 Å and 1/3 at 7.28 Å", "energy_meV_per_magnetic_atom": 0.4}]}, "ground_state": {"method": "r²SCAN+U+rVV10", "program": "dft", "energy_above_hull_meV_per_atom": 0}, "notes_on_the_results": {"notes": ["By their coarse meshes of k-points, the list's energies can be several meV off.", "The lowest orders that were compared lie within 1 meV per magnetic atom of each other, so in this method the crystal would order only below about 10 K, if at all, unless other pairs of spins couple more strongly.", "The magnetic order is undecided, since the lowest states are too close to rank with confidence. One of them has opposed spins and no net moment, and the values are for another.", "No state is clearly lower than this one, of those found from 11 collinear starts. The list's distances and energies, per V, are from rougher runs with fewer k-points, on the structure relaxed from parallel spins. With the full k-points, and relaxed only where that promised a gain, the best other state lies 0.1 meV per V lower. That is so slight that parallel spins are shown by convention. The gap depends on the order: in r²SCAN+U+rVV10 and on the same k-points, another state, with opposed spins and no net moment, has a gap that is 0.17 eV wider. In the rougher runs, an opposed order at +0.6 meV per V has a gap in r²SCAN+U+rVV10 that is 0.34 eV wider than parallel spins'. The list leaves out further states, from +0.5 up.", "The electrons with a U may settle in several states, and this is the lowest that a search found in this cell."]}}